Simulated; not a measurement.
{"material": "amorphous SiO₂/largely crystalline HfO₂ with an oxide layer of 75% Sn and 25% Lu", "family": "dipole layers between amorphous silica and largely crystalline hafnia", "design": {"dopant": "Lu", "codopant": "Sn", "share": 75}, "added_cations_1e14_per_cm2": {"Lu": 1.81, "Sn": 5.44}, "method": "Learned potentials made this structure. NEP89 quenched the two films, and PET-MAD relaxed them, and then, with every mass set to 25 u, melted the middle of the stack at 5000 K, held it at 3200 K for 4.5 ps, cooled it to 1400 K in 9 ps and then to 100 K, and relaxed it. r²SCAN at 500 eV (PAW, Γ point, dipole correction) then relaxed it for up to 12 steps, towards 0.12 eV/Å. Atoms tagged 0 stayed where the potentials put them, and those tagged 2 moved as one body. The undoped stacks' and crystalline oxides' values were calculated beforehand in the DFT code, with the same PAW files. A threshold shift is the vacuum step of a blank, which is the same stack with a layer of HfO₂, less this stack's.", "check_against_measurements": "This method missed its check: for six elements, differences between mean shifts were 0.32 V off, where 0.25 was allowed and predicting no change gives 0.44. That supports a large change's direction, and not its size. The other quantities are unchecked. No measured shift was compared for Lu. No measured shift was compared for Sn.", "limits": "There is no silicon channel, gate metal or fixed charge, and the layer was put at the interface by hand. The potentials have no explicit long-range electrostatics. PET-MAD's energies favour large dipoles more than r²SCAN's do, so it probably exaggerates differences between layers. The slab's free faces can set its gap. The melt's height is fixed by an assumed volume for each oxide, which the added thickness mostly repeats.", "note": "This is one small glass. Its step scatters from glass to glass by 0.6 to 1.2 V, depending on the layer, so only the mean of many is a prediction. A state's shares are as the DFT code divides it among the atoms, and another division would give other shares.", "zero_of_the_shifts": "The blank only adds HfO₂ to HfO₂, which should shift nothing, yet its vacuum step lies 0.26 ± 0.05 V from that of the stack with no layer, for an unknown cause. So the zero of these shifts is unsure by about that much, and those from the blank were mostly more negative than the measured ones. This layer's mean shift is negative from the blank and positive from the stack with no layer, so the calculation doesn't show which way it moves a threshold.", "threshold_shift_of_all_cells_V": {"mean": -0.09, "standard_error": 0.071, "cells": 122, "mean_from_the_stack_with_no_layer": 0.162}, "r2SCAN": {"vacuum_step_hafnia_less_silica_eV": -1.166, "slab_gap_eV": 2.754, "highest_filled_state_shares": {"O": 0.93, "Si": 0.0, "Hf": 0.03, "Lu": 0.03, "Sn": 0.0}, "lowest_empty_state_shares": {"O": 0.59, "Si": 0.04, "Hf": 0.04, "Lu": 0.01, "Sn": 0.33}, "threshold_shift_V": 0.418, "largest_force_left_eV_per_angstrom": 0.271, "dopants": {"Lu": {"effective_coordination_number": 5.6, "oxygen_bond_angstrom": 2.219, "share_of_its_oxygens_on_Si": 0.42, "share_of_its_oxygens_on_Hf": 0.58}, "Sn": {"effective_coordination_number": 4.97, "oxygen_bond_angstrom": 2.042, "share_of_its_oxygens_on_Si": 0.46, "share_of_its_oxygens_on_Hf": 0.46}}, "Si_O_Si_bridges": 40, "oxygens_on_one_Si": 16, "O_O_bonds": 0}, "structure_from_the_learned_potentials": {"cell_angstrom": [10.5, 10.5, 29.0], "elements": "O Si Si O Si Si O O O O O O O O Si Si O Si O O Si O Si O O O O O O O O O Si Si Si Si O Si O O O O O O O O O Si Si Si O O Si O Si Si Si O O Si O Si O O O O O O O O Si O O O O Hf O Hf Hf O O Hf O O Hf O O O O O O O O O Hf O O O O Hf Hf O Hf Hf Hf O O Hf O Hf O O Hf Hf Hf O Hf O Hf Hf O Hf O O O O O O O O O O O O Hf O O Hf O O Hf Hf O O Lu O Sn O O Lu O Sn O O O O Sn O Sn O O O O Sn O Sn O", "tags": "00111101010010011110101010000111100000111001111110000100010111100000100121211221211121122222111212121221122221222221121211111112212111122221121211111111111111111111111", "positions_angstrom": [[3.792, 8.636, 7.566], [7.759, 6.128, 5.833], [9.388, 1.236, 9.338], [5.31, 8.822, 15.759], [10.44, 8.787, 8.8], [2.054, 9.469, 10.946], [2.529, 9.743, 5.637], [3.976, 5.061, 9.744], [0.84, 8.974, 7.44], [9.587, 7.428, 8.795], [9.82, 1.981, 7.969], [0.315, 0.647, 5.949], [1.262, 9.937, 12.256], [5.934, 2.507, 5.543], [5.158, 8.145, 8.307], [6.36, 0.194, 11.681], [9.774, 8.685, 13.834], [3.165, 1.223, 8.979], [4.314, 3.613, 11.93], [5.305, 6.587, 7.925], [1.134, 2.251, 14.739], [7.894, 6.068, 7.444], [0.999, 4.638, 12.696], [7.062, 10.428, 5.497], [5.724, 2.895, 9.866], [6.581, 5.103, 5.385], [7.075, 1.338, 7.695], [5.059, 8.904, 5.26], [7.426, 7.683, 5.424], [5.204, 8.194, 9.912], [3.287, 6.467, 17.162], [6.169, 0.292, 10.072], [5.822, 3.059, 11.45], [0.003, 4.905, 5.972], [1.467, 10.311, 6.722], [2.9, 5.617, 5.766], [6.392, 8.9, 7.565], [5.436, 4.038, 5.85], [1.127, 6.183, 13.09], [4.984, 6.998, 12.435], [7.998, 2.018, 9.782], [0.161, 3.307, 5.819], [8.515, 2.015, 5.646], [7.144, 3.798, 11.936], [0.742, 9.9, 15.825], [10.154, 1.708, 10.753], [2.862, 2.644, 9.744], [8.366, 8.457, 14.723], [6.12, 1.527, 9.002], [7.073, 1.446, 6.076], [10.377, 5.223, 7.571], [4.625, 1.343, 8.274], [3.629, 8.592, 5.93], [8.862, 5.012, 9.728], [6.535, 8.962, 5.926], [9.963, 1.967, 6.348], [4.356, 5.309, 8.19], [10.295, 1.484, 14.248], [9.2, 5.596, 5.251], [3.235, 3.932, 10.638], [2.927, 0.105, 10.15], [4.676, 8.227, 11.443], [9.502, 10.126, 9.117], [1.372, 5.433, 5.298], [4.016, 4.548, 5.179], [2.956, 5.472, 7.392], [5.168, 4.098, 7.465], [2.117, 0.875, 7.795], [7.862, 0.123, 12.152], [3.246, 7.139, 5.358], [9.157, 5.873, 8.424], [3.08, 8.322, 11.406], [4.41, 7.48, 23.821], [1.274, 6.325, 19.473], [0.912, 10.295, 23.776], [6.364, 10.408, 19.703], [2.32, 1.453, 19.135], [0.912, 3.675, 22.286], [4.412, 8.926, 22.299], [2.854, 8.585, 14.528], [6.164, 5.09, 21.805], [9.676, 5.234, 19.608], [9.796, 6.648, 18.115], [7.915, 6.37, 19.665], [4.411, 3.674, 22.288], [8.029, 1.177, 19.805], [4.188, 3.533, 15.423], [6.164, 10.34, 21.815], [0.911, 5.04, 23.761], [7.909, 10.294, 23.776], [7.914, 5.041, 23.761], [2.662, 5.088, 21.805], [7.808, 3.909, 20.146], [8.004, 1.541, 16.754], [2.594, 10.144, 19.574], [7.909, 2.236, 23.817], [9.565, 3.719, 18.263], [7.909, 7.481, 23.82], [9.2, 9.363, 17.891], [6.16, 6.336, 23.391], [6.122, 5.332, 19.648], [4.409, 2.234, 23.819], [0.912, 8.928, 22.301], [6.183, 0.187, 16.475], [9.567, 10.287, 19.669], [2.662, 2.56, 22.004], [9.662, 7.814, 22.01], [7.911, 8.927, 22.3], [9.66, 10.34, 21.82], [2.902, 5.095, 19.722], [6.16, 7.813, 22.008], [2.661, 10.341, 21.817], [9.661, 6.335, 23.391], [9.66, 1.093, 23.4], [2.661, 6.336, 23.391], [7.287, 8.028, 13.629], [1.089, 2.805, 18.312], [0.911, 2.236, 23.816], [4.224, 2.287, 14.029], [6.161, 1.089, 23.398], [2.533, 1.274, 14.598], [4.621, 4.963, 16.742], [1.6, 3.528, 13.808], [6.135, 4.044, 17.979], [0.93, 3.864, 20.129], [6.01, 1.287, 18.283], [0.846, 9.367, 20.178], [9.66, 2.561, 22.006], [4.415, 10.292, 23.773], [8.301, 7.465, 15.98], [4.412, 5.04, 23.762], [6.129, 6.571, 17.822], [5.334, 5.874, 15.208], [10.356, 1.077, 18.305], [7.996, 7.622, 17.953], [9.662, 5.088, 21.804], [6.159, 2.561, 22.005], [7.91, 3.676, 22.287], [2.662, 7.814, 22.009], [4.524, 3.955, 20.243], [7.649, 2.693, 18.442], [2.661, 1.091, 23.399], [7.92, 9.102, 20.18], [0.911, 7.481, 23.82], [9.878, 0.232, 12.622], [4.374, 6.486, 19.663], [5.49, 7.545, 14.264], [4.475, 9.421, 19.982], [1.914, 4.444, 11.362], [4.582, 8.052, 17.946], [5.394, 1.089, 14.905], [9.631, 0.389, 16.469], [5.65, 1.625, 12.274], [4.091, 10.486, 17.204], [8.084, 9.977, 15.348], [9.987, 4.176, 12.41], [8.868, 3.503, 10.962], [2.71, 4.061, 18.0], [2.713, 10.012, 15.917], [2.312, 8.838, 17.919], [0.71, 6.823, 15.808], [0.926, 2.488, 16.299], [5.332, 9.542, 12.183], [1.055, 7.805, 14.181], [0.996, 8.713, 9.997], [1.271, 7.095, 17.628], [6.501, 9.228, 18.039]]}, "structure_after_r2SCAN": {"cell_angstrom": [10.5, 10.5, 29.0], "elements": "O Si Si O Si Si O O O O O O O O Si Si O Si O O Si O Si O O O O O O O O O Si Si Si Si O Si O O O O O O O O O Si Si Si O O Si O Si Si Si O O Si O Si O O O O O O O O Si O O O O Hf O Hf Hf O O Hf O O Hf O O O O O O O O O Hf O O O O Hf Hf O Hf Hf Hf O O Hf O Hf O O Hf Hf Hf O Hf O Hf Hf O Hf O O O O O O O O O O O O Hf O O Hf O O Hf Hf O O Lu O Sn O O Lu O Sn O O O O Sn O Sn O O O O Sn O Sn O", "tags": "00111101010010011110101010000111100000111001111110000100010111100000100121211221211121122222111212121221122221222221121211111112212111122221121211111111111111111111111", "positions_angstrom": [[3.792, 8.636, 7.566], [7.759, 6.128, 5.833], [9.546, 1.214, 9.382], [5.376, 9.028, 15.84], [10.422, 8.804, 8.79], [2.129, 9.422, 10.938], [2.529, 9.743, 5.637], [4.049, 5.071, 9.745], [0.84, 8.974, 7.44], [9.619, 7.42, 8.794], [9.82, 1.981, 7.969], [0.315, 0.647, 5.949], [1.455, 9.696, 12.401], [5.934, 2.507, 5.543], [5.158, 8.145, 8.307], [6.51, 0.175, 11.61], [9.919, 8.682, 13.698], [3.152, 1.231, 8.983], [4.384, 3.563, 11.814], [5.305, 6.587, 7.925], [1.523, 2.336, 14.557], [7.894, 6.068, 7.444], [1.089, 4.801, 12.614], [7.062, 10.428, 5.497], [5.882, 2.903, 9.756], [6.581, 5.103, 5.385], [7.075, 1.338, 7.695], [5.059, 8.904, 5.26], [7.426, 7.683, 5.424], [5.337, 8.217, 9.885], [3.819, 6.37, 17.488], [6.319, 0.295, 10.004], [5.916, 3.105, 11.331], [0.003, 4.905, 5.972], [1.467, 10.311, 6.722], [2.9, 5.617, 5.766], [6.392, 8.9, 7.565], [5.436, 4.038, 5.85], [1.19, 6.353, 12.966], [5.104, 7.025, 12.409], [8.243, 2.076, 9.924], [0.161, 3.307, 5.819], [8.515, 2.015, 5.646], [7.162, 3.91, 11.895], [1.328, 9.776, 15.483], [10.45, 1.444, 10.743], [2.888, 2.674, 9.696], [8.552, 8.475, 14.633], [6.091, 1.49, 8.946], [7.073, 1.446, 6.076], [10.377, 5.223, 7.571], [4.625, 1.343, 8.274], [3.629, 8.592, 5.93], [8.838, 5.065, 9.741], [6.535, 8.962, 5.926], [9.963, 1.967, 6.348], [4.356, 5.309, 8.19], [10.649, 1.451, 14.264], [9.2, 5.596, 5.251], [3.256, 3.956, 10.602], [2.931, 0.146, 10.194], [4.787, 8.217, 11.398], [9.453, 10.119, 9.016], [1.372, 5.433, 5.298], [4.016, 4.548, 5.179], [2.956, 5.472, 7.392], [5.168, 4.098, 7.465], [2.117, 0.875, 7.795], [8.001, 0.067, 12.106], [3.246, 7.139, 5.358], [9.157, 5.873, 8.424], [3.192, 8.264, 11.216], [5.125, 7.623, 23.557], [1.814, 6.459, 19.322], [1.627, 10.437, 23.512], [7.073, 10.565, 19.484], [2.668, 1.637, 19.263], [1.627, 3.818, 22.022], [5.127, 9.069, 22.035], [3.404, 8.616, 14.233], [6.879, 5.232, 21.54], [10.365, 5.342, 19.386], [10.401, 6.686, 17.827], [8.646, 6.487, 19.563], [5.126, 3.817, 22.024], [8.76, 1.296, 19.47], [4.672, 3.556, 15.15], [6.879, 10.482, 21.55], [1.626, 5.183, 23.497], [8.624, 10.437, 23.511], [8.629, 5.184, 23.497], [3.377, 5.231, 21.541], [8.446, 4.006, 19.879], [8.54, 1.604, 16.53], [3.297, 10.368, 19.257], [8.624, 2.379, 23.553], [10.213, 3.783, 18.041], [8.624, 7.624, 23.556], [9.883, 9.434, 17.639], [6.876, 6.479, 23.127], [6.801, 5.461, 19.453], [5.124, 2.377, 23.555], [1.627, 9.071, 22.037], [6.655, 0.369, 16.387], [10.313, 10.422, 19.385], [3.377, 2.703, 21.74], [10.377, 7.956, 21.745], [8.626, 9.07, 22.036], [10.375, 10.483, 21.555], [3.548, 5.272, 19.45], [6.876, 7.956, 21.744], [3.376, 10.484, 21.553], [10.376, 6.478, 23.127], [10.375, 1.236, 23.136], [3.376, 6.479, 23.127], [7.291, 8.101, 13.742], [1.683, 2.891, 18.086], [1.626, 2.379, 23.552], [4.582, 2.209, 13.854], [6.876, 1.232, 23.134], [2.845, 1.346, 14.253], [5.015, 4.791, 16.632], [1.727, 3.652, 13.624], [6.756, 4.185, 17.671], [1.606, 4.037, 19.867], [6.574, 1.472, 18.142], [1.577, 9.487, 19.875], [10.375, 2.704, 21.741], [5.13, 10.435, 23.509], [8.749, 7.529, 15.897], [5.127, 5.183, 23.497], [6.84, 6.768, 17.829], [5.464, 6.126, 15.328], [11.056, 1.092, 17.866], [8.642, 7.757, 17.885], [10.377, 5.231, 21.54], [6.874, 2.704, 21.741], [8.625, 3.818, 22.022], [3.377, 7.957, 21.745], [5.187, 4.1, 19.944], [8.286, 2.845, 18.165], [3.376, 1.234, 23.135], [8.648, 9.227, 19.878], [1.626, 7.623, 23.556], [10.026, 0.207, 12.562], [5.086, 6.642, 19.7], [5.415, 7.724, 14.252], [5.165, 9.583, 19.753], [1.938, 4.552, 11.238], [5.208, 8.04, 18.005], [5.7, 0.975, 14.747], [10.147, 0.364, 16.165], [5.852, 1.65, 12.138], [4.348, 10.943, 17.219], [8.411, 10.04, 15.22], [10.062, 4.266, 12.387], [8.922, 3.606, 10.993], [3.403, 3.985, 17.787], [3.376, 9.928, 15.81], [2.962, 8.889, 17.652], [1.584, 6.907, 15.571], [1.564, 2.691, 16.082], [5.421, 9.575, 12.102], [1.381, 8.086, 14.003], [0.939, 8.838, 10.038], [1.84, 7.2, 17.454], [7.089, 9.412, 17.803]]}, "run_times": ["melt and quench of 2 cells with the learned potential PET-MAD, 64 runs (167 atoms): 2,305 to 6,877 s each on 4 vCPUs (AMD EPYC, Intel Xeon).", "r²SCAN relaxation, 128 runs (167 atoms): 154 to 1,148 s each on 16 vCPUs (AMD EPYC, Intel Xeon).", "HSE06 single point, 4 runs (167 atoms): 559 to 958 s each on 16 vCPUs (AMD EPYC, Intel Xeon)."]}